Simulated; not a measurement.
{"material": "ScIn₃ on Ga₂AsP(110)", "family": "metallic compounds on III–V and II–VI semiconductors", "design": {"semiconductor": "Ga2AsP", "face": "(110)", "contact": "ScIn3"}, "name": "ScIn₃ on Ga₂AsP(110)", "semiconductor": "Ga2AsP", "semiconductor_face": "(110)", "contact": "ScIn3", "contact_structure": "relaxed from COD 1539387", "contact_space_group": "Pm-3m", "spin": "none, so any magnetic order is left out", "terminating_element": null, "segregated_element": null, "method": "Periodic cells of alternating semiconductor and contact, each with two interfaces and its own orientation of the contact, which takes the strain. The learned potential PET-MAD chose each cell's endings and arrangement. Our DFT code then relaxed all but the semiconductor's middle in r²SCAN (PAW, 480 eV). A barrier joins r²SCAN's Fermi level to the bulk's HSE06 band edges through the electrostatic potential in that middle, with spin–orbit coupling in the valence edge. It and the interface energy are means of the cell's two interfaces. The interface energy is against the bulk semiconductor and the strained contact, whose strain energy is the learned potential's, at the chemical potentials given, which are in the middle of any range that is left free, and against the pure element for any added atoms. That with no reservoir has each cell at the potentials that favour it least, of those that the two crystals allow with the difference between the two mixed elements held as given. A relaxation has settled once its forces are under 0.12 eV/Å and the next step promises under 0.03 eV, or once they are under 0.35 eV/Å and two steps have gained under 0.03 eV.", "check_against_measurements": {"summary": "This method failed its comparison with measurements on such contacts. Against 47 published barriers of cleanly laid contacts on III–V crystals, nearly all pure metals and two on an antimony-covered face, it was 0.30 eV off (root mean square), and 0.19 eV too low on average. The difference between two contacts on one crystal was 0.22 eV off, which is worse than the 0.17 eV of predicting none, though the difference between two semiconductors under one metal did beat that. These compounds, the ordered alloys and interface energies are unchecked. So these values are this method's, and aren't known to be a real contact's.", "properties": {}}, "notes": ["with one cell, the barrier is that of the arrangement found, and another search could give a different one", "arsenic's chemical potential is against its layers as r²SCAN relaxed them, which lie much further apart than in grey arsenic", "every interface is clean and at 0 K; the search lets the outer 3 to 4 Å of each crystal mix, which for a reactive metal can take up most or all of the contact, as that may be only 11 Å thick", "the search is short and can miss the lowest arrangement, and the barriers have no image lowering or band bending", "the k-mesh is shifted to leave out the zone's centre, so states at a band's very edge aren't sampled; a negative barrier means that the Fermi level lies in the band, and its size is rough", "VASP supplied the band edges' small steps from the k-mesh to the true extrema, and the spin–orbit shift", "the two mixed elements' chemical potentials differ as the energies of formation of GaAs and GaP do, or as nearly as the contact allows", "Ga₂AsP is an ordered crystal, which stands for the alloy with equal parts"], "electron_barrier_eV": 1.0, "hole_barrier_eV": 0.81, "hse06_band_gap_eV": 1.81, "interface_energy_J_per_m2": 0.55, "interface_energy_with_no_reservoir_J_per_m2": 0.9, "values_are": "means over the cells", "cells_without_a_result": 0, "barrier_standard_error_eV": 0.14, "barrier_standard_error_is": "from the 0.14 eV by which such a contact's cells usually scatter", "chemical_potentials_against_the_elements_eV": {"Ga": -0.44, "As": -0.44, "P": -0.59, "Sc": -0.81, "In": -0.27}, "cells": [{"contact_face": "(110)", "contact_strains_percent": [1.2, 1.1], "area_angstrom2": 87.4, "formula": "As28Ga52In37P24Sc17", "electron_barrier_eV": 1.0, "hole_barrier_eV": 0.81, "interface_energy_J_per_m2": 0.55, "k_mesh": [4, 2, 1], "largest_force_eV_per_angstrom": 0.093, "relaxation_settled": true, "thickest_mixed_layer_angstrom": 0.0, "contact_atoms": 54, "contact_atoms_over_3.6_angstrom_from_the_semiconductors": 38, "structure_from_the_learned_potential": {"lattice_angstrom": [[7.861, 0.0, 0.0], [0.0, 11.122, 0.0], [-3.948, -5.558, 40.175]], "species": ["In", "In", "In", "Sc", "Sc", "Sc", "In", "In", "In", "In", "In", "In", "Sc", "In", "Sc", "In", "Sc", "Sc", "Ga", "As", "As", "As", "Ga", "Ga", "As", "Ga", "P", "P", "P", "P", "Ga", "Ga", "Ga", "Ga", "Ga", "Ga", "Ga", "Ga", "As", "As", "As", "As", "Ga", "P", "Ga", "P", "Ga", "P", "Ga", "P", "As", "Ga", "As", "Ga", "As", "Ga", "As", "Ga", "Ga", "P", "Ga", "P", "Ga", "P", "Ga", "P", "As", "Ga", "As", "Ga", "As", "Ga", "As", "Ga", "Ga", "P", "Ga", "P", "Ga", "P", "Ga", "P", "As", "Ga", "As", "Ga", "As", "Ga", "As", "Ga", "Ga", "P", "Ga", "P", "Ga", "P", "Ga", "P", "As", "As", "As", "As", "Ga", "Ga", "Ga", "Ga", "Ga", "Ga", "Ga", "Ga", "P", "P", "P", "P", "Ga", "As", "Ga", "Ga", "As", "As", "As", "Ga", "Sc", "Sc", "In", "Sc", "In", "Sc", "In", "In", "In", "In", "In", "In", "Sc", "Sc", "Sc", "In", "In", "In", "In", "In", "In", "In", "In", "In", "Sc", "Sc", "Sc", "In", "In", "In", "In", "In", "In", "In", "In", "In"], "cartesian_positions_angstrom": [[0.012, 2.292, -17.019], [2.654, 9.77, -16.976], [5.378, 6.025, -16.937], [0.114, 7.938, -17.018], [2.704, 4.16, -16.941], [5.201, 0.466, -16.89], [0.158, 5.024, -15.53], [5.224, 3.278, -15.395], [7.75, 10.654, -15.341], [2.896, 6.915, -15.348], [5.243, 8.756, -15.295], [2.62, 1.544, -15.143], [7.79, 2.34, -13.968], [7.839, 7.713, -13.982], [2.388, 9.787, -13.938], [5.182, 0.505, -13.748], [5.637, 5.687, -13.647], [1.779, 5.449, -13.058], [1.988, 2.485, -12.07], [0.16, 9.99, -11.976], [3.91, 4.247, -11.945], [7.541, 4.3, -11.941], [5.74, 2.521, -11.844], [6.081, 8.285, -11.885], [4.081, 9.753, -11.851], [1.922, 8.189, -11.729], [2.01, 1.446, -9.869], [5.916, 6.989, -9.854], [1.938, 6.876, -9.791], [5.889, 1.396, -9.764], [0.042, 11.23, -9.86], [3.966, 5.592, -9.864], [3.939, 11.164, -9.824], [7.789, 5.542, -9.796], [2.009, 2.746, -7.873], [5.899, 8.306, -7.861], [1.944, 8.297, -7.834], [5.896, 2.722, -7.812], [7.861, 9.75, -7.908], [3.915, 9.716, -7.874], [3.962, 4.19, -7.871], [0.011, 4.134, -7.841], [7.868, 0.037, -5.904], [5.902, 6.956, -5.903], [7.862, 5.606, -5.89], [5.893, 1.369, -5.876], [3.923, 0.034, -5.895], [1.964, 6.943, -5.89], [3.938, 5.613, -5.892], [1.971, 1.391, -5.912], [7.861, 9.732, -3.931], [5.896, 8.293, -3.931], [7.861, 4.171, -3.931], [5.896, 2.732, -3.931], [3.93, 9.732, -3.931], [1.965, 8.293, -3.931], [3.93, 4.171, -3.931], [1.965, 2.732, -3.931], [7.861, 0.049, -1.965], [5.896, 6.951, -1.965], [7.861, 5.61, -1.965], [5.896, 1.39, -1.965], [3.93, 0.049, -1.965], [1.965, 6.951, -1.965], [3.93, 5.61, -1.965], [1.965, 1.39, -1.965], [7.861, 9.732, 0.0], [5.896, 8.293, 0.0], [7.861, 4.171, 0.0], [5.896, 2.732, 0.0], [3.93, 9.732, 0.0], [1.965, 8.293, 0.0], [3.93, 4.171, 0.0], [1.965, 2.732, 0.0], [7.861, 0.049, 1.965], [5.896, 6.951, 1.965], [7.861, 5.61, 1.965], [5.896, 1.39, 1.965], [3.93, 0.049, 1.965], [1.965, 6.951, 1.965], [3.93, 5.61, 1.965], [1.965, 1.39, 1.965], [7.861, 9.732, 3.931], [5.896, 8.293, 3.931], [7.861, 4.171, 3.931], [5.896, 2.732, 3.931], [3.93, 9.732, 3.931], [1.965, 8.293, 3.931], [3.93, 4.171, 3.931], [1.965, 2.732, 3.931], [7.862, 0.047, 5.895], [5.895, 6.95, 5.909], [7.847, 5.592, 5.898], [5.888, 1.377, 5.886], [3.925, 0.04, 5.893], [1.956, 6.926, 5.873], [3.932, 5.595, 5.907], [1.966, 1.39, 5.898], [3.93, 9.687, 7.842], [0.019, 9.744, 7.873], [7.834, 4.148, 7.873], [3.919, 4.182, 7.908], [1.953, 8.278, 7.81], [5.863, 2.729, 7.829], [1.957, 2.74, 7.855], [5.928, 8.299, 7.874], [3.843, 11.097, 9.795], [-0.009, 5.589, 9.827], [0.019, 11.144, 9.866], [3.955, 5.664, 9.86], [1.938, 6.947, 9.761], [5.852, 1.305, 9.785], [1.968, 1.417, 9.845], [5.924, 6.997, 9.872], [5.832, 2.628, 11.714], [0.13, 4.178, 11.854], [2.133, 2.712, 11.87], [1.777, 8.076, 11.834], [3.59, 9.847, 11.932], [7.818, 9.804, 11.948], [4.068, 4.417, 11.968], [5.896, 8.043, 12.069], [5.679, 11.008, 13.053], [1.693, 11.244, 13.644], [1.232, 6.076, 13.745], [6.3, 4.212, 13.939], [3.882, 2.155, 13.975], [3.834, 7.925, 13.968], [6.522, 7.108, 15.135], [1.291, 3.2, 15.302], [6.815, 1.349, 15.334], [3.804, 5.106, 15.329], [1.272, 8.844, 15.397], [4.07, 10.598, 15.536], [1.253, 6.028, 16.884], [6.614, 9.726, 16.94], [4.024, 2.387, 17.008], [1.429, 0.466, 16.94], [6.567, 4.21, 16.973], [3.924, 7.862, 17.02], [4.002, 10.672, 18.54], [6.576, 6.969, 18.487], [1.344, 3.261, 18.489], [6.639, 1.403, 18.484], [1.345, 8.82, 18.525], [3.924, 5.128, 18.508], [1.39, 0.496, 20.088], [3.983, 7.896, 20.086], [6.574, 4.174, 20.085], [3.984, 2.335, 20.084], [6.622, 9.761, 20.087], [1.322, 6.033, 20.086], [1.35, 8.817, 21.651], [3.928, 5.124, 21.662], [6.643, 1.402, 21.682], [3.995, 10.67, 21.637], [6.57, 6.971, 21.684], [1.336, 3.262, 21.69]]}, "structure_relaxed_in_r2scan": {"lattice_angstrom": [[7.861, 0.0, 0.0], [0.0, 11.122, 0.0], [-3.977, -5.547, 40.253]], "species": ["In", "In", "In", "Sc", "Sc", "Sc", "In", "In", "In", "In", "In", "In", "Sc", "In", "Sc", "In", "Sc", "Sc", "Ga", "As", "As", "As", "Ga", "Ga", "As", "Ga", "P", "P", "P", "P", "Ga", "Ga", "Ga", "Ga", "Ga", "Ga", "Ga", "Ga", "As", "As", "As", "As", "Ga", "P", "Ga", "P", "Ga", "P", "Ga", "P", "As", "Ga", "As", "Ga", "As", "Ga", "As", "Ga", "Ga", "P", "Ga", "P", "Ga", "P", "Ga", "P", "As", "Ga", "As", "Ga", "As", "Ga", "As", "Ga", "Ga", "P", "Ga", "P", "Ga", "P", "Ga", "P", "As", "Ga", "As", "Ga", "As", "Ga", "As", "Ga", "Ga", "P", "Ga", "P", "Ga", "P", "Ga", "P", "As", "As", "As", "As", "Ga", "Ga", "Ga", "Ga", "Ga", "Ga", "Ga", "Ga", "P", "P", "P", "P", "Ga", "As", "Ga", "Ga", "As", "As", "As", "Ga", "Sc", "Sc", "In", "Sc", "In", "Sc", "In", "In", "In", "In", "In", "In", "Sc", "Sc", "Sc", "In", "In", "In", "In", "In", "In", "In", "In", "In", "Sc", "Sc", "Sc", "In", "In", "In", "In", "In", "In", "In", "In", "In"], "cartesian_positions_angstrom": [[0.041, 2.291, -17.038], [2.69, 9.747, -17.063], [5.411, 6.003, -16.969], [0.141, 7.951, -17.014], [2.715, 4.113, -17.016], [5.277, 0.422, -16.866], [0.175, 5.005, -15.525], [5.222, 3.287, -15.4], [7.86, 10.655, -15.281], [2.919, 6.828, -15.418], [5.289, 8.734, -15.366], [2.604, 1.544, -15.084], [7.749, 2.337, -13.955], [7.877, 7.733, -13.973], [2.602, 9.654, -14.104], [5.162, 0.49, -13.739], [5.618, 5.728, -13.698], [1.778, 5.474, -13.063], [1.939, 2.584, -12.043], [0.073, 9.995, -11.938], [3.913, 4.264, -11.913], [7.486, 4.356, -11.941], [5.735, 2.53, -11.824], [6.066, 8.248, -11.859], [4.044, 9.694, -11.822], [1.854, 8.237, -11.731], [1.989, 1.461, -9.88], [5.914, 6.98, -9.814], [1.94, 6.897, -9.797], [5.864, 1.39, -9.749], [0.023, 11.24, -9.848], [3.961, 5.604, -9.855], [3.91, 11.159, -9.844], [7.798, 5.557, -9.794], [1.997, 2.74, -7.874], [5.893, 8.311, -7.859], [1.94, 8.289, -7.845], [5.879, 2.73, -7.814], [7.858, 9.756, -7.894], [3.906, 9.723, -7.872], [3.943, 4.196, -7.861], [0.004, 4.135, -7.841], [7.868, 0.045, -5.906], [5.899, 6.962, -5.893], [7.858, 5.61, -5.896], [5.891, 1.374, -5.874], [3.92, 0.04, -5.902], [1.96, 6.949, -5.885], [3.934, 5.621, -5.893], [1.969, 1.395, -5.903], [7.861, 9.732, -3.931], [5.896, 8.293, -3.931], [7.861, 4.171, -3.931], [5.896, 2.732, -3.931], [3.93, 9.732, -3.931], [1.965, 8.293, -3.931], [3.93, 4.171, -3.931], [1.965, 2.732, -3.931], [7.861, 0.049, -1.965], [5.896, 6.951, -1.965], [7.861, 5.61, -1.965], [5.896, 1.39, -1.965], [3.93, 0.049, -1.965], [1.965, 6.951, -1.965], [3.93, 5.61, -1.965], [1.965, 1.39, -1.965], [7.861, 9.732, 0.0], [5.896, 8.293, 0.0], [7.861, 4.171, 0.0], [5.896, 2.732, 0.0], [3.93, 9.732, 0.0], [1.965, 8.293, 0.0], [3.93, 4.171, 0.0], [1.965, 2.732, 0.0], [7.861, 0.049, 1.965], [5.896, 6.951, 1.965], [7.861, 5.61, 1.965], [5.896, 1.39, 1.965], [3.93, 0.049, 1.965], [1.965, 6.951, 1.965], [3.93, 5.61, 1.965], [1.965, 1.39, 1.965], [7.861, 9.732, 3.931], [5.896, 8.293, 3.931], [7.861, 4.171, 3.931], [5.896, 2.732, 3.931], [3.93, 9.732, 3.931], [1.965, 8.293, 3.931], [3.93, 4.171, 3.931], [1.965, 2.732, 3.931], [7.859, 0.058, 5.893], [5.894, 6.954, 5.902], [7.845, 5.6, 5.901], [5.884, 1.386, 5.884], [3.922, 0.047, 5.896], [1.955, 6.934, 5.873], [3.932, 5.605, 5.906], [1.963, 1.399, 5.892], [3.926, 9.693, 7.839], [0.004, 9.753, 7.859], [7.826, 4.159, 7.869], [3.918, 4.193, 7.894], [1.94, 8.288, 7.812], [5.86, 2.726, 7.842], [1.953, 2.748, 7.856], [5.919, 8.299, 7.873], [3.855, 11.116, 9.79], [-0.033, 5.593, 9.84], [0.016, 11.162, 9.852], [3.941, 5.678, 9.848], [1.92, 6.948, 9.747], [5.858, 1.333, 9.791], [1.971, 1.416, 9.81], [5.907, 7.019, 9.876], [5.776, 2.664, 11.729], [0.101, 4.132, 11.818], [2.121, 2.684, 11.852], [1.782, 8.092, 11.819], [3.534, 9.916, 11.935], [7.822, 9.825, 11.909], [3.997, 4.428, 11.936], [5.85, 8.142, 12.037], [5.683, 11.032, 13.058], [1.66, 11.294, 13.688], [1.209, 6.058, 13.73], [6.493, 4.108, 14.081], [3.916, 2.174, 13.968], [3.798, 7.907, 13.951], [6.509, 7.115, 15.074], [1.326, 3.183, 15.349], [6.821, 1.281, 15.4], [3.898, 5.103, 15.269], [1.264, 8.855, 15.386], [4.071, 10.575, 15.515], [1.313, 5.991, 16.852], [6.61, 9.685, 16.992], [4.035, 2.399, 17.002], [1.446, 0.451, 16.952], [6.585, 4.195, 17.043], [3.935, 7.863, 17.026], [4.008, 10.68, 18.536], [6.597, 6.949, 18.495], [1.358, 3.251, 18.513], [6.656, 1.4, 18.517], [1.365, 8.799, 18.516], [3.941, 5.13, 18.521], [1.408, 0.485, 20.114], [3.994, 7.919, 20.117], [6.569, 4.161, 20.115], [3.982, 2.331, 20.117], [6.645, 9.758, 20.113], [1.333, 6.026, 20.114], [1.36, 8.803, 21.715], [3.935, 5.133, 21.71], [6.651, 1.402, 21.711], [4.0, 10.683, 21.698], [6.592, 6.951, 21.732], [1.352, 3.254, 21.718]]}}], "notes_on_the_results": {"notes": ["the search could add or remove atoms at the chemical potentials given, as if from a reservoir, and the interface energy includes what that gained; had the two crystals been their only source, with pure elements left over or the alloy's proportions shifted, the same cells would give 0.90 J/m², or less if those elements reacted in turn"]}, "run_times": ["structure search with the learned potential PET-MAD (158 atoms): 500 s on 16 vCPUs (AMD EPYC).", "r²SCAN relaxation in our DFT code (158 atoms): 199 s on 16 vCPUs (AMD EPYC).", "r²SCAN single point in our DFT code (158 atoms): 912 s on 16 vCPUs (AMD EPYC)."]}